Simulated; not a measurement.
{"formula": "Sc6ZnP2S3", "space_group": "C2/m", "property": "electric field gradients and quadrupole couplings", "method": {"name": "r²SCAN", "program": "dft", "known_error": "In our tests on 74 crystals, 83 quadrupole couplings of various elements lay typically 10% from the measured ones, and within 25% four times in five, though small ones can be far off."}, "notes": ["The gradients are for atoms at rest. Vzz is the tensor's principal value of largest size. A coupling is the size of eQVzz/h, for the isotope's tabulated quadrupole moment Q (Stone, IAEA, INDC(NDS)-0833, 2021). A site's number counts its element's sites in the structure's order."], "caution": "Some of these results are doubtful; see the notes after them.", "values": {"sites": {"Sc1": {"Vzz_1e21_V_per_m2": -0.84, "asymmetry": 0.24, "Vzz_axis": "along its bonds to S and Zn", "isotope": "45Sc", "quadrupole_coupling_size_MHz": 4.46, "highest_NQR_line_MHz": 0.949}, "Sc2": {"Vzz_1e21_V_per_m2": 0.18, "asymmetry": 0.87, "Vzz_axis": "at 48° to its shortest bond (to P)", "isotope": "45Sc", "quadrupole_coupling_size_MHz": 0.945, "highest_NQR_line_MHz": 0.186}, "Sc3": {"Vzz_1e21_V_per_m2": 0.55, "asymmetry": 0.18, "Vzz_axis": "along its bonds to P and S", "isotope": "45Sc", "quadrupole_coupling_size_MHz": 2.92, "highest_NQR_line_MHz": 0.623}, "Zn": {"Vzz_1e21_V_per_m2": -5.5, "asymmetry": 0.04, "isotope": "67Zn", "quadrupole_coupling_size_MHz": 16.2, "highest_NQR_line_MHz": 4.87}, "P": {"Vzz_1e21_V_per_m2": 0.39, "asymmetry": 0.82}, "S1": {"Vzz_1e21_V_per_m2": 1.18, "asymmetry": 0.62, "isotope": "33S", "quadrupole_coupling_size_MHz": 1.98, "highest_NQR_line_MHz": 1.05}, "S2": {"Vzz_1e21_V_per_m2": -0.61, "asymmetry": 0.66, "isotope": "33S", "quadrupole_coupling_size_MHz": 1.02, "highest_NQR_line_MHz": 0.547}}}, "structure": {"cell": {"a": 16.396, "b": 3.697, "c": 7.566, "beta": 104.71}, "sites": [["Sc", "4i", 0.1684, 0, 0.0866], ["Sc", "4i", 0.1708, 0, 0.5753], ["Sc", "4i", 0.499, 0, 0.2599], ["Zn", "2a", 0, 0, 0], ["P", "4i", 0.3351, 0, 0.6698], ["S", "2c", 0, 0, 0.5], ["S", "4i", 0.3315, 0, 0.17]], "relaxed_in": "r²SCAN", "starting_structure": "a calculated one from the Alexandria database"}, "ground_state": {"method": "r²SCAN", "program": "dft", "energy_above_hull_meV_per_atom": 64, "magnetic_order": "none"}, "notes_on_the_results": {"notes": ["At Zn, P, S1 and S2, a coarser mesh of k-points may change the gradient by up to a quarter, or by 0.04 × 10²¹ V/m² where it is small.", "Where the asymmetry is near 1, Vzz's sign and axis say little."]}, "run_times": {"this_property": ["r²SCAN single point with electric field gradients, 2 runs (12 atoms): 16 s (450 k-points) and 33 s (972 k-points) on 16 vCPUs (Intel Xeon)."]}}